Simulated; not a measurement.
{"formula": "CdFe2F6", "space_group": "P4_2/mnm", "property": "magnetic ground state among collinear orders", "method": {"name": "r²SCAN+U (U = 2.5 eV on Fe)", "program": "dft", "known_error": "On oxides and halides with a U in our tests, it told rightly whether a magnet has a net moment or is an antiferromagnet in 158 of 184, missed measured ordered moments by 0.3 μB on average, and gave an order to 10 of 11 that really have none. Its competing phases and elements may have used any of our builds. Put on one zero, their energies agreed within 0.13 meV per atom in nine of ten, but about one magnetic run in fifty ended in another state."}, "notes": ["The moments are spins alone, and a site's is that within a sphere whose radius is about 0.4 of its atom's shortest bond.", "In our tests on five chlorides and bromides, the gap in r²SCAN with a U was up to 1.5 eV too narrow. We have tested no fluoride, whose gap may be several eV too narrow."], "caution": "Some of these results are doubtful; see the notes after them.", "structure": {"cell": {"a": 4.842, "c": 10.131}, "sites": [["Cd", "2a", 0, 0, 0], ["Fe", "4e", 0, 0, 0.3331], ["F", "4f", 0.3161, 0.3161, 0], ["F", "8j", 0.2942, 0.2942, 0.3261]], "relaxed_in": "r²SCAN+U (U = 2.5 eV on Fe)", "starting_structure": "a guess, made by putting other elements into a known structure and scaling its cell"}, "values": {"magnetic_order": "antiferromagnetic", "kind_of_order_is_decided_in_this_method": true, "net_moment_μB_per_formula_unit": 0.0, "site_moments_μB": {"Fe": [3.46, -3.46]}, "list_of_orders": [{"order": "the ground state's order (spins opposed in all of the Fe–Fe pairs at 3.38 Å and all at 3.82 Å)", "energy_meV_per_magnetic_atom": -12.8}, {"order": "spins opposed in none of the Fe–Fe pairs at 3.38 Å and all at 3.82 Å", "energy_meV_per_magnetic_atom": -11.8}, {"order": "spins opposed in all of the Fe–Fe pairs at 3.38 Å, half at 3.82 Å and all at 6.75 Å", "energy_meV_per_magnetic_atom": -6.9}, {"order": "spins opposed in all of the Fe–Fe pairs at 3.38 Å, half at 3.82 Å and none at 6.75 Å", "energy_meV_per_magnetic_atom": -6.9}, {"order": "parallel spins", "energy_meV_per_magnetic_atom": 0}]}, "ground_state": {"method": "r²SCAN+U", "program": "dft", "energy_above_hull_meV_per_atom": 23}, "notes_on_the_results": {"notes": ["By their coarse meshes of k-points, the list's energies can be several meV off.", "Spins are opposed in all of the Fe–Fe pairs at 3.38 Å and in all at 3.82 Å. The spins form alternating (001) layers, 1.7 to 3.4 Å apart.", "This is the lowest state found from 15 collinear starts. The list's distances and energies, per Fe, are from rougher runs with fewer k-points, on the structure relaxed from parallel spins. With the full k-points, and relaxed only where that promised a gain, this state lies 12.8 meV per Fe below parallel spins. Relaxing this order promised next to no gain, so its structure is the one to which the parallel start relaxed. The list leaves out further states, from −6.4 up.", "The electrons with a U may settle in several states, and this is the lowest that a search found in this cell."]}}